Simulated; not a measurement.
{"formula": "ScMg2Rh", "space_group": "I4/mmm", "property": "optical response and colour of a metal", "method": {"name": "r²SCAN", "program": "dft", "known_error": "In our tests on 21 metals, its reflectance near 633 nm missed the measured one by 4 percentage points in the median, but by 19 to 28 in copper, TiN and AuAl₂, and in an earlier test by 38 in VN."}, "notes": ["The spectrum is that of independent particles, without local fields or spin–orbit coupling. The free electrons' damping isn't calculated, but taken as 0.1 eV. The transitions between bands are smeared by 0.1 eV, and their lifetimes, which would smooth peaks and dips, are left out.", "A reflectance is a flat surface's at normal incidence, and the colour is that of its mirror reflection in daylight. They and ε are means over polarisations. The film is free-standing and has that mean ε, and the sunlight is AM1.5G. The sphere is far smaller than the wavelength, and a value for a range is a mean over photon energy.", "The lowest plasmon is taken as the first energy at which ε₁ rises through zero with an ε₂ under 2, or under 5 if that zero is sharp. The strongest peak of energy loss can lie far higher. Over 8 eV ε₁ often grazes zero, so the plasmon can be many eV wide, and another zero could have counted. Its energy hasn't been tested against measurement."], "values": {"unscreened_plasma_energy_of_free_electrons_eV": 4.42, "least_unscreened_plasma_energy_over_polarisations_eV": 4.34, "polarisation_of_plasmon_and_onset": "none, as they are those of the mean ε", "lowest_plasmon_eV": 11.82, "interband_onset_eV": null, "reflectance_percent": {"450 nm": 49, "550 nm": 53, "633 nm": 61, "650 nm": 62}, "permittivity_at_633_nm": {"ε1": -7.7, "ε2": 13}, "interband_ε2": {"0.5 eV": 72, "0.75 eV": 80, "1 eV": 39, "1.25 eV": 25, "1.5 eV": 18, "2 eV": 12, "3 eV": 11, "5 eV": 7.5}, "plasmonic_quality_−ε1/ε2_at_633_nm": 0.61, "colour_CIELAB": {"L*": 78, "a*": 4, "b*": 5, "C*": 6}, "sunlight_absorbed_by_an_opaque_piece_percent": 35, "daylight_through_a_10_nm_film_percent": 35, "width_of_hyperbolic_range_eV": 0.0, "absorption_of_a_small_sphere_in_water_um2_per_um3": {"400 to 700 nm": 22, "700 to 1350 nm": 5.0}, "mean_interband_ε2_from_800_to_2500_nm": 47}, "structure": {"cell": {"a": 4.494, "c": 15.293}, "sites": [["Sc", "4e", 0, 0, 0.153], ["Mg", "4c", 0, 0.5, 0], ["Mg", "4e", 0, 0, 0.3551], ["Rh", "4d", 0, 0.5, 0.25]], "relaxed_in": "r²SCAN", "starting_structure": "a calculated one from the Alexandria database"}, "ground_state": {"method": "r²SCAN", "program": "dft", "energy_above_hull_meV_per_atom": 50, "magnetic_order": "none"}, "notes_on_the_results": {"notes": ["The free electrons' plasma energy is 4.42 eV (4.3 across c and 4.6 along c). With the transitions between bands, the lowest plasmon lies at 11.82 eV, where the mean ε₁ rises through zero and ε₂, with the free electrons' part, is 0.75.", "Up to 8 eV, the mean ε₂ of the transitions between bands has a local peak of 86 at 0.6 eV. It is already over 1 at 0.3 eV, the lowest energy that is looked at, so no onset is given. A clear window, in which it stays under 1 just above the plasmon, is looked for only where the plasmon lies under 5 eV.", "At 633 nm, depending on the polarisation, it reflects 58% across c and 66% along c, a contrast of 8 points.", "The absorption of a small sphere of it in water has no strong, clear peak between 0.5 and 5 eV, but rises to 70 μm² per μm³ by 5 eV. The sphere's plasmon needs ε₁ near −3.5 and a small ε₂."]}, "run_times": {"this_property": ["r²SCAN single point with independent-particle optics (8 atoms, 400 k-points, 200-point k-mesh for the optics, 115 bands, k·p interpolation between the k-points): 57 s on 4 vCPUs (AMD EPYC)."]}}